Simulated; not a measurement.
{"formula": "Nd3RuO7", "space_group": "Amm2", "property": "Bader charges", "method": {"name": "r²SCAN, with Bader's analysis of the density", "program": "our DFT code", "known_error": "In our tests on ten compounds of lanthanides with 4f in the core, our DFT code's charge on the lanthanide was 0.03 to 0.08 e higher than VASP's, and no other element's differed by more."}, "notes": ["Sites are numbered by element in the order of the structure's list, and are given only where an element's atoms differ by 0.05 e or more.", "A Bader charge is not an oxidation state: in a salt it's usually smaller, and in an alloy it also counts how the atoms share the space.", "Our own script averages the atoms' charges, and gives any maximum of the density on a bond between two like atoms of a non-metal or metalloid to those atoms.", "The remaining notes are on the crystal's structure and ground state.", "Nd is calculated as trivalent, with its 4f electrons held in the core, so their moment and levels are left out. Its PAW file is pslibrary's, regenerated with an added f projector that was set by agreement with VASP.", "r²SCAN can choose the wrong magnetic order, or give one to a crystal that really has none."], "caution": "The crystal's structure or ground state is in some doubt; see the notes after the results.", "values": {"mean_charges_e": {"Nd": 2.22, "Ru": 2.12, "O": -1.25}, "charges_of_unlike_sites_e": {"O1": -1.11, "O2": -1.11, "O3": -1.43, "O4": -1.42, "O5": -1.23, "O6": -1.17}, "mean_basin_volumes_Å3": {"Nd": 16.4, "Ru": 9.9, "O": 13.6}}, "structure": {"cell": {"a": 7.514, "b": 10.921, "c": 7.505}, "sites": [["Nd", "4c", 0.2475, 0, 0], ["Nd", "4d", 0, 0.2184, 0.3386], ["Nd", "4e", 0.5, 0.2252, 0.7235], ["Ru", "4c", 0.2515, 0, 0.5347], ["O", "2a", 0, 0, 0.4583], ["O", "2b", 0.5, 0, 0.6216], ["O", "4d", 0, 0.1331, 0.0582], ["O", "4e", 0.5, 0.1308, 0.0027], ["O", "8f", 0.2111, 0.1248, 0.7229], ["O", "8f", 0.2934, 0.127, 0.3628]], "relaxed_in": "r²SCAN", "starting_structure": "a calculated one from the Materials Project"}, "ground_state": {"method": "r²SCAN", "program": "our DFT code", "energy_above_hull_meV_per_atom": 0, "magnetic_order_without_4f_moments": "antiferromagnetic"}, "notes_on_the_results": {"notes": ["The remaining notes are on the crystal's structure and ground state.", "The crystal's relaxation began in space group P2_1/m with 44 atoms in the primitive cell, and didn't keep that symmetry, though it ended within 0.03 Å of some that it had lacked.", "Without a U, the gap in r²SCAN of a compound with moments on an open d shell can be several times too narrow.", "The ground state leaves out spin–orbit coupling, which is strong on Ru, and can change or remove the moments, and with them the order and any gap."]}, "run_times": {"this_property": ["Our DFT code, r²SCAN single point with Bader charges (88 atoms, 32 k-points, spin-polarised): 5.8 min on 16 vCPUs (AMD EPYC)."]}}